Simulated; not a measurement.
{"material": "amorphous Al₄₉Zr₂₀K₁₇B₁₄ oxide", "family": "silicate glasses and oxynitrides", "design": {"base": "Al", "second": "B", "second_percent": 14, "third": "K", "third_percent": 17, "fourth": "Zr", "fourth_percent": 20, "nitrogen": 0}, "nominal_atomic_percent": {"Al": 20.16, "B": 5.76, "K": 7.0, "O": 58.85, "Zr": 8.23}, "method": "One cell of this glass, which learned potentials quenched from the melt and DFT then relaxed. One cell's values scatter about the glass's. Springs kept the hot anions from pairing. So fast a quench leaves more disorder than a real glass has, and the composition may really crystallise or unmix. VASP then calculated the cells in r²SCAN+rVV10 at one k-point, without spin. A cell counts as relaxed if no force is over 0.15 eV/Å. A learned potential proposes how the ions follow a strain or a field, and directions in which it slides are pinned. That can leave one cell's modulus a fifth too high. The moduli are Voigt's averages, an upper bound. Neighbours are counted within 1.32 times the cation's usual distance to its three nearest anions, and their means are over the cations. The mean bond length averages each kind of bond's median. The formation energy is from the elements' crystals and molecules, whose runs had their own cutoff and k-meshes, with no correction. The electrons' responses are plain r²SCAN's. The spectrum is of independent electrons on a finer mesh, with the empty bands raised by HSE06's shift. Tauc's line is fitted where α is 30,000 to 200,000 per cm, and no gap is given where it ends well below the cells' lowest transitions. The index is at 633 nm, from ε∞ in a finite field, with that spectrum's dispersion.", "check_against_measurements": {"summary": "Against measurements on dense films and bulk glasses of oxides and oxynitrides, this method's mean error, and its root-mean-square error in a change, were: density 1% low and 5% (45 cases); Young's modulus 18% low and 21% (29 cases); index 1% high and 3% (34 cases); dielectric constant κ 3% low and 37% (76 cases); Tauc gap 13% low and 23% (31 cases, and 1 with no value). Over amorphous materials of all sorts, they were 1% high and 2% for 50 bond lengths, and 1% high and 13% for 53 coordination numbers. No formation energy or thermal conductivity was compared.", "properties": {"density": {"bar": "met", "least_change_taken_as_resolved": "12%"}, "Young's modulus": {"bar": "missed, with an error in a change of 21% (23% among films), against a bar of 11% and 64% for predicting no change", "least_change_taken_as_resolved": "26%"}, "refractive index": {"bar": "missed, with an error in a change of 4.1% among films, against a bar of 3.5% and 19% for predicting no change", "least_change_taken_as_resolved": "7%"}, "dielectric constant κ": {"bar": "missed, with an error in a change of 37% (45% among films), against a bar of 15% and 90% for predicting no change", "least_change_taken_as_resolved": "57%"}, "Tauc gap": {"bar": "missed, with an error in a change of 23%, against a bar of 9% and 39% for predicting no change", "least_change_taken_as_resolved": "26%"}, "mean bond length": {"bar": "missed, with an error in a change of 2.7% among films, against a bar of 2% and 22% for predicting no change", "least_change_taken_as_resolved": "4%"}, "mean coordination number": {"bar": "missed, with an error in a change of 13% (15% among films), against a bar of 10% and 69% for predicting no change", "least_change_taken_as_resolved": "17%"}}}, "atoms_in_the_cell": {"Al": 21, "B": 6, "K": 7, "O": 60, "Zr": 8}, "density_g_per_cm3": 3.19, "youngs_modulus_gpa": 80.761, "mean_coordination": 5.167, "mean_bond_length_angstrom": 2.128, "formation_energy_ev_per_atom": -3.105, "static_dielectric_constant": 9.356, "refractive_index": 1.687, "tauc_gap_ev": 5.597, "bulk_modulus_gpa": 69.735, "shear_modulus_gpa": 30.896, "electronic_dielectric_constant": 2.789, "hse06_gap_between_levels_at_gamma_ev": 5.304, "failures": [], "structure_from_the_learned_potential": {"cubic_cell_side_angstrom": 11.067, "positions_angstrom": {"Al": [[3.604, 2.67, 4.052], [2.847, 8.958, 4.438], [8.033, 4.057, 2.438], [4.839, 0.065, 11.002], [4.555, 7.718, 5.777], [10.883, 3.45, 9.586], [9.404, 1.932, 7.349], [9.185, 9.492, 3.062], [8.503, 4.13, 0.001], [5.227, 0.034, 5.599], [11.009, 9.233, 5.477], [4.867, 1.643, 8.654], [0.682, 10.58, 3.065], [10.942, 0.276, 9.692], [10.808, 6.635, 6.76], [6.508, 10.928, 2.663], [2.503, 1.554, 1.531], [8.422, 4.904, 8.145], [2.857, 3.613, 9.836], [6.264, 6.211, 0.391], [6.562, 7.809, 2.933]], "B": [[2.855, 0.844, 9.716], [10.585, 9.143, 8.066], [6.448, 8.98, 0.593], [0.568, 3.463, 0.926], [3.075, 9.859, 1.8], [1.64, 5.059, 8.054]], "K": [[9.561, 7.602, 10.625], [7.709, 10.995, 9.157], [3.354, 8.577, 9.232], [1.635, 1.226, 6.77], [10.413, 6.542, 2.922], [3.066, 6.017, 1.464], [7.946, 7.826, 6.183]], "O": [[10.21, 9.848, 9.167], [9.203, 2.928, 3.234], [4.26, 9.588, 5.525], [5.855, 7.353, 4.555], [3.653, 2.602, 2.316], [9.397, 4.535, 9.561], [6.706, 4.558, 10.865], [1.348, 9.909, 4.588], [8.232, 8.093, 3.163], [4.453, 1.495, 5.021], [8.674, 5.255, 1.306], [3.262, 1.271, 0.026], [10.022, 0.35, 0.092], [0.243, 9.787, 7.092], [1.279, 6.162, 7.397], [10.381, 1.808, 8.828], [7.972, 5.198, 3.851], [7.136, 5.945, 8.549], [6.152, 9.276, 1.994], [4.127, 3.929, 10.969], [9.557, 9.958, 4.748], [2.894, 4.984, 8.693], [9.378, 5.558, 6.822], [5.774, 1.586, 10.19], [7.423, 2.402, 5.058], [7.098, 7.803, 0.379], [5.61, 0.912, 7.151], [1.58, 0.286, 9.604], [10.192, 7.837, 7.969], [4.496, 4.015, 4.792], [5.804, 6.389, 2.156], [8.318, 0.002, 2.568], [10.092, 2.302, 5.722], [7.925, 2.646, 0.961], [3.075, 2.114, 8.888], [0.79, 3.982, 8.216], [3.134, 8.876, 2.722], [4.842, 7.078, 7.346], [4.91, 6.547, 10.354], [2.207, 10.98, 2.195], [10.74, 9.387, 2.308], [1.945, 2.594, 4.514], [3.051, 7.367, 5.023], [8.648, 0.477, 6.768], [10.665, 4.677, 4.697], [5.235, 3.414, 8.043], [1.302, 3.674, 10.723], [8.272, 3.277, 7.447], [6.677, 4.781, 5.919], [4.011, 0.034, 9.276], [0.834, 2.126, 1.545], [10.258, 3.204, 0.322], [3.7, 9.856, 0.642], [0.678, 4.385, 1.991], [10.796, 7.555, 5.305], [5.565, 0.812, 1.566], [6.569, 10.873, 4.444], [6.241, 3.791, 2.573], [10.699, 0.92, 3.399], [6.145, 9.888, 10.742]], "Zr": [[5.547, 2.865, 0.786], [9.609, 1.495, 1.532], [5.927, 5.246, 4.04], [8.771, 0.855, 4.809], [0.28, 3.17, 3.689], [5.199, 5.594, 8.65], [8.825, 4.11, 5.375], [5.793, 2.927, 6.159]]}}, "structure_relaxed_by_dft": {"cubic_cell_side_angstrom": 11.054, "positions_angstrom": {"Al": [[3.614, 2.668, 4.048], [2.836, 8.943, 4.433], [8.029, 4.055, 2.436], [4.838, 0.072, 10.991], [4.531, 7.7, 5.772], [10.863, 3.445, 9.57], [9.403, 1.928, 7.333], [9.173, 9.474, 3.055], [8.49, 4.129, 11.05], [5.228, 0.027, 5.595], [10.998, 9.22, 5.467], [4.876, 1.647, 8.644], [0.689, 10.574, 3.055], [10.932, 0.269, 9.678], [10.792, 6.615, 6.737], [6.497, 10.908, 2.663], [2.502, 1.567, 1.533], [8.395, 4.897, 8.129], [2.856, 3.606, 9.834], [6.235, 6.207, 0.391], [6.535, 7.802, 2.935]], "B": [[2.855, 0.844, 9.698], [10.57, 9.122, 8.056], [6.432, 8.97, 0.587], [0.559, 3.474, 0.925], [3.074, 9.846, 1.79], [1.637, 5.051, 8.037]], "K": [[9.522, 7.54, 10.585], [7.718, 10.994, 9.156], [3.31, 8.578, 9.196], [1.641, 1.208, 6.763], [10.387, 6.54, 2.917], [3.037, 5.983, 1.524], [7.913, 7.813, 6.202]], "O": [[10.197, 9.826, 9.162], [9.208, 2.932, 3.224], [4.251, 9.573, 5.514], [5.831, 7.34, 4.553], [3.657, 2.623, 2.308], [9.377, 4.525, 9.539], [6.693, 4.559, 10.862], [1.346, 9.904, 4.579], [8.203, 8.088, 3.169], [4.476, 1.492, 4.998], [8.672, 5.25, 1.304], [3.253, 1.272, 0.026], [10.026, 0.353, 0.097], [0.25, 9.771, 7.084], [1.279, 6.161, 7.387], [10.369, 1.801, 8.817], [7.974, 5.19, 3.849], [7.119, 5.942, 8.55], [6.129, 9.264, 1.993], [4.129, 3.931, 10.953], [9.551, 9.944, 4.738], [2.89, 4.968, 8.682], [9.355, 5.555, 6.81], [5.779, 1.596, 10.185], [7.424, 2.404, 5.04], [7.074, 7.789, 0.368], [5.613, 0.915, 7.139], [1.582, 0.279, 9.577], [10.178, 7.815, 7.953], [4.49, 4.015, 4.793], [5.79, 6.377, 2.155], [8.305, 11.048, 2.559], [10.089, 2.293, 5.709], [7.912, 2.649, 0.967], [3.08, 2.118, 8.874], [0.778, 3.976, 8.197], [3.122, 8.863, 2.715], [4.823, 7.068, 7.343], [4.882, 6.544, 10.343], [2.214, 10.98, 2.191], [10.734, 9.374, 2.309], [1.955, 2.552, 4.497], [3.03, 7.349, 5.011], [8.646, 0.472, 6.758], [10.683, 4.675, 4.714], [5.244, 3.407, 8.037], [1.297, 3.682, 10.705], [8.266, 3.266, 7.43], [6.671, 4.777, 5.927], [4.024, 0.042, 9.264], [0.829, 2.133, 1.546], [10.238, 3.205, 0.315], [3.7, 9.845, 0.63], [0.676, 4.398, 1.989], [10.78, 7.546, 5.292], [5.548, 0.812, 1.574], [6.57, 10.853, 4.443], [6.241, 3.786, 2.584], [10.687, 0.922, 3.392], [6.147, 9.893, 10.729]], "Zr": [[5.546, 2.866, 0.798], [9.599, 1.497, 1.533], [5.929, 5.242, 4.047], [8.759, 0.846, 4.8], [0.291, 3.168, 3.69], [5.181, 5.582, 8.646], [8.829, 4.109, 5.365], [5.796, 2.917, 6.149]]}}, "run_times": ["melt and quench on the learned potential PET-MAD-S 1.6 (with VASP's single points, to correct its pressure), 6 runs (97 to 102 atoms): 3,755 to 4,292 s each on 4 vCPUs (Intel Xeon).", "r²SCAN+rVV10 relaxation in VASP, 6 runs (97 to 102 atoms): 230 to 566 s each on 16 vCPUs (AMD EPYC, Intel Xeon).", "r²SCAN response to a field in VASP, 4 runs (97 to 102 atoms): 965 to 1,286 s each on 16 vCPUs (AMD EPYC, Intel Xeon).", "r²SCAN response to a field in VASP (again, by damped steps, as the Born charges had missed their sum rule) (102 atoms): 3,310 s on 16 vCPUs (AMD EPYC).", "r²SCAN+rVV10 force constants in VASP, 4 runs (97 to 102 atoms): 415 to 644 s each on 16 vCPUs (AMD EPYC, Intel Xeon).", "r²SCAN+rVV10 elastic constants in VASP, 5 runs (97 to 102 atoms): 821 to 1,322 s each on 16 vCPUs (AMD EPYC, Intel Xeon).", "HSE06 levels in VASP, 4 runs (97 to 102 atoms): 180 to 207 s each on 16 vCPUs (AMD EPYC, Intel Xeon).", "r²SCAN optical spectrum in VASP, 4 runs (97 to 102 atoms): 397 to 842 s each on 16 vCPUs (AMD EPYC, Intel Xeon).", "r²SCAN+rVV10 elastic constants in VASP, with no result: 1,066 s on 16 vCPUs (AMD EPYC)."]}